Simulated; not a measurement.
{"formula": "CuGa5Se8", "space_group": "P-42m", "property": "spin–orbit splittings at the band edges", "method": {"name": "r²SCAN with spin–orbit coupling", "program": "dft", "known_error": "In our tests on 11 semiconductors with no atom heavier than tellurium, r²SCAN's split-off energies were typically 5% under the measured ones (in Carrier and Wei, arXiv:cond-mat/0403409), while its gaps are usually too narrow, and its spin splittings have had only one test against measurement (Sakano et al., arXiv:1205.3005)."}, "notes": ["The bands, and so the gap, were made self-consistent with spin–orbit coupling, with no atom moved.", "The remaining notes are on the crystal's structure and ground state.", "r²SCAN puts Cu's and Ag's filled d levels too high, so such a compound's gap is typically 0.6 to 1.1 eV too narrow, and can close."], "caution": "Some of these results are doubtful; see the notes after them.", "structure": {"cell": {"a": 5.467, "c": 11.195}, "sites": [["Cu", "1a", 0, 0, 0], ["Ga", "1b", 0.5, 0.5, 0.5], ["Ga", "4m", 0, 0.5, 0.2455], ["Se", "4n", 0.2351, 0.2351, 0.3837], ["Se", "4n", 0.2592, 0.2592, 0.8802]], "relaxed_in": "r²SCAN", "starting_structure": "a calculated one from the Materials Project"}, "values": {"r²SCAN_gap_without_the_coupling_eV": 0.8, "r²SCAN_gap_with_the_coupling_eV": 0.79, "valence_top_at": "A", "conduction_bottom_at": "Γ", "valence_spin_splitting_meV": 0, "valence_spin_splitting_coefficient_α_eV_Å": "under 0.05", "conduction_spin_splitting_meV": 0, "conduction_spin_splitting_coefficient_α_eV_Å": 0.1}, "ground_state": {"method": "r²SCAN", "program": "dft", "energy_above_hull_meV_per_atom": 2, "magnetic_order": "none"}, "notes_on_the_results": {"notes": ["r²SCAN's gap with the coupling, 0.79 eV, is well under HSE06's with spin–orbit coupling, 1.46, which can make the spin splittings many times too large.", "Without the coupling, neither edge is a threefold level that lies clear of the other bands, so no split-off energy is given.", "Spins at the valence edge: the band's two branches lie within 1 meV of each other. Near A they have no splitting that is linear in k, or one with a coefficient under 0.05 eV Å. The fit gives about 0.009, which is too small to be resolved here.", "Spins at the conduction edge: the band's two branches lie within 1 meV of each other. Near Γ they part by 2αk, with a linear coefficient α of 0.10 eV Å across [0 0 1] and next to nothing along it. The spins turn the opposite way to k as k goes round the point, in Dresselhaus's pattern. Their component along any one axis makes up at most 50% of their squared length, with each direction of k weighted by its splitting squared. Rashba's pattern makes up 0% of the spins' squared length, with the same weights."]}, "run_times": {"this_property": ["r²SCAN+SOC single point with band energies (14 atoms, 75 k-points, with a search for the band edges over many further k-points): 78 s on 16 vCPUs (AMD EPYC)."]}}